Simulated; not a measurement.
{"formula": "KTaO3", "space_group": "Pm-3m", "property": "the optical frequencies, with the atoms that move in each", "method": {"name": "lattice dynamics at Γ, starting from the crystal as relaxed in revPBE", "program": "our DFT code", "run_in": "revPBE", "as_run": ["Our DFT code calculated the vibrations at Γ by perturbation theory in revPBE, for the relaxed crystal."], "in_general": "The harmonic frequencies at the zone centre of the primitive cell are calculated in the ground state's own method and magnetic order, for a metal or an insulator. They leave out the longitudinal shift, anharmonicity and the rest of the zone, so they can't show that a crystal is stable. Against 15 or more crystals' measurements, r²SCAN's and HSE06's highest frequency was typically 2 or 3% off, more if soft. Our DFT code gives the force constants, or VASP the forces on displaced atoms, from which our own scripts take them. The scripts impose the crystal's symmetry and the acoustic sum rule, and find the modes.", "caveats": ["An imaginary frequency means that in revPBE the crystal would distort along that vibration."]}, "notes": ["Our DFT code calculated the vibrations at Γ by perturbation theory in revPBE, for the relaxed crystal."], "caution": "Some of these results are doubtful; see the notes after them.", "values": {"lowest_optical_vibration_at_Γ_in_cm⁻¹": -128, "highest_vibration_at_Γ_without_the_longitudinal_shift_in_cm⁻¹": 487}, "structure": {"cell": {"a": 4.047}, "sites": [["K", "1a", 0, 0, 0], ["Ta", "1b", 0.5, 0.5, 0.5], ["O", "3c", 0, 0.5, 0.5]], "relaxed_in": "revPBE", "starting_structure": "a measured one from the Crystallography Open Database"}, "notes_on_the_results": {"notes": ["Optical vibrations at Γ in cm⁻¹, each with the element that has the largest share of its kinetic energy: 128i (×3, 74% O), 176 (×3, 84% K), 270 (×3, 100% O), 487 (×3, 100% O). In a polar crystal these are the transverse frequencies.", "An imaginary frequency means that in revPBE the crystal would distort along that vibration. Moving the atoms along the vibration at 128i cm⁻¹ would lower the space group to P4mm, R3m or Amm2, or further, depending on how its components are combined.", "With an imaginary vibration, no element's frequency in step with its copies is given, nor the root mean square of all."]}, "run_times": {"this_calculation": ["Our DFT code, revPBE DFPT Γ-point phonons with their ground state (5 atoms, 256 k-points): 11 s on 4 vCPUs (AMD EPYC)."]}}